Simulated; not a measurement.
{"formula": "La4Ru2Ag5", "space_group": "P2/m", "property": "electric field gradients and quadrupole couplings", "method": {"name": "r²SCAN", "program": "dft", "known_error": "In our tests on 74 crystals, 83 quadrupole couplings of various elements lay typically 10% from the measured ones, and within 25% four times in five, though small ones can be far off."}, "notes": ["The gradients are for atoms at rest. Vzz is the tensor's principal value of largest size. A coupling is the size of eQVzz/h, for the isotope's tabulated quadrupole moment Q (Stone, IAEA, INDC(NDS)-0833, 2021). A site's number counts its element's sites in the structure's order."], "caution": "Some of these results are doubtful; see the notes after them.", "structure": {"cell": {"a": 7.489, "b": 4.106, "c": 8.794, "beta": 96.27}, "sites": [["La", "2m", 0.2689, 0, 0.595], ["La", "2m", 0.2959, 0, 0.1628], ["Ru", "2n", 0.4522, 0.5, 0.3581], ["Ag", "1b", 0, 0.5, 0], ["Ag", "2n", 0.0507, 0.5, 0.3383], ["Ag", "2n", 0.3358, 0.5, 0.8821]], "relaxed_in": "r²SCAN", "starting_structure": "a calculated one from the Alexandria database"}, "values": {"sites": {"La1": {"Vzz_1e21_V_per_m2": -7.43, "asymmetry": 0.33, "Vzz_axis": "along b", "isotope": "139La", "quadrupole_coupling_size_MHz": 37.0, "highest_NQR_line_MHz": 7.84}, "La2": {"Vzz_1e21_V_per_m2": 3.05, "asymmetry": 0.34, "Vzz_axis": "at 48° to its shortest bond (to Ru)", "isotope": "139La", "quadrupole_coupling_size_MHz": 15.2, "highest_NQR_line_MHz": 3.22}, "Ru": {"Vzz_1e21_V_per_m2": -6.75, "asymmetry": 0.13, "isotope": "101Ru", "quadrupole_coupling_size_MHz": 75.1, "highest_NQR_line_MHz": 22.5}, "Ag1": {"Vzz_1e21_V_per_m2": -14.1, "asymmetry": 0.58}, "Ag2": {"Vzz_1e21_V_per_m2": 9.16, "asymmetry": 0.42}, "Ag3": {"Vzz_1e21_V_per_m2": -13.6, "asymmetry": 0.8}}}, "ground_state": {"method": "r²SCAN", "program": "dft", "energy_above_hull_meV_per_atom": 50, "magnetic_order": "none"}, "notes_on_the_results": {"notes": ["At Ru, Ag1, Ag2 and Ag3, a coarser mesh of k-points may change the gradient by up to a quarter, or by 0.04 × 10²¹ V/m² where it is small."]}, "run_times": {"this_property": ["r²SCAN single point with electric field gradients, 2 runs (11 atoms): 17 s (320 k-points) and 28 s (672 k-points) on 16 vCPUs (AMD EPYC)."]}}